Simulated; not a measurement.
{"formula": "ZrTaNb", "space_group": "I4mm", "property": "optical response and colour of a metal", "method": {"name": "r²SCAN", "program": "dft", "known_error": "In our tests on 21 metals, its reflectance near 633 nm missed the measured one by 4 percentage points in the median, but by 19 to 28 in copper, TiN and AuAl₂, and in an earlier test by 38 in VN."}, "notes": ["The spectrum is that of independent particles, without local fields or spin–orbit coupling. The free electrons' damping isn't calculated, but taken as 0.1 eV. The transitions between bands are smeared by 0.1 eV, and their lifetimes, which would smooth peaks and dips, are left out.", "A reflectance is a flat surface's at normal incidence, and the colour is that of its mirror reflection in daylight. They and ε are means over polarisations. The film is free-standing and has that mean ε, and the sunlight is AM1.5G. The sphere is far smaller than the wavelength, and a value for a range is a mean over photon energy.", "The lowest plasmon is taken as the first energy at which ε₁ rises through zero with an ε₂ under 2, or under 5 if that zero is sharp. The strongest peak of energy loss can lie far higher. Over 8 eV ε₁ often grazes zero, so the plasmon can be many eV wide, and another zero could have counted. Its energy hasn't been tested against measurement."], "structure": {"cell": {"a": 3.383, "c": 10.345}, "sites": [["Zr", "2a", 0, 0, 0], ["Ta", "2a", 0, 0, 0.3157], ["Nb", "2a", 0, 0, 0.6798]], "relaxed_in": "r²SCAN", "starting_structure": "a calculated one from the Alexandria database"}, "values": {"unscreened_plasma_energy_of_free_electrons_eV": 5.44, "least_unscreened_plasma_energy_over_polarisations_eV": 4.38, "polarisation_of_plasmon_and_onset": "across c", "lowest_plasmon_eV": 12.86, "interband_onset_eV": null, "reflectance_percent": {"450 nm": 49, "550 nm": 55, "633 nm": 61, "650 nm": 63}, "permittivity_at_633_nm": {"ε1": -7.6, "ε2": 18}, "interband_ε2": {"0.5 eV": 142, "0.75 eV": 73, "1 eV": 42, "1.25 eV": 24, "1.5 eV": 29, "2 eV": 17, "3 eV": 15, "5 eV": 17}, "plasmonic_quality_−ε1/ε2_at_633_nm": 0.43, "colour_CIELAB": {"L*": 79, "a*": 3, "b*": 7, "C*": 8}, "sunlight_absorbed_by_an_opaque_piece_percent": 34, "daylight_through_a_10_nm_film_percent": 27, "width_of_hyperbolic_range_eV": 0.0, "absorption_of_a_small_sphere_in_water_um2_per_um3": {"400 to 700 nm": 16, "700 to 1350 nm": 4.0}, "mean_interband_ε2_from_800_to_2500_nm": 53}, "ground_state": {"method": "r²SCAN", "program": "dft", "energy_above_hull_meV_per_atom": 86, "magnetic_order": "none"}, "notes_on_the_results": {"notes": ["The free electrons' plasma energy is 5.44 eV (5.9 across c and 4.4 along c). The plasmon is given for light polarised across c, where the crystal conducts best. That polarisation's ε₁ first rises through zero at 2.63 eV, but with an ε₂ of 14 that is too damped to count as a plasmon. The lowest zero that is sharp, or has little loss, is the plasmon at 12.86 eV.", "Up to 8 eV, the mean ε₂ of the transitions between bands has a local peak of 18 at 4.5 eV. For light polarised across c, the ε₂ of the transitions between bands is already over 1 at 0.3 eV, the lowest energy that is looked at, so no onset is given. A clear window, in which it stays under 1 just above the plasmon, is looked for only where the plasmon lies under 5 eV.", "At 633 nm, depending on the polarisation, it reflects 61% across c and 63% along c, a contrast of 2 points.", "The absorption of a small sphere of it in water has no strong, clear peak between 0.5 and 5 eV. The sphere's plasmon needs ε₁ near −3.5 and a small ε₂.", "From 2.64 eV to 2.83 eV, ε₁ is negative for one polarisation and positive for another. But to count as hyperbolic it has to be larger in size than ε₂ in both, and no such range is 0.05 eV wide. Within that stretch it comes nearest at 2.72 eV, where ε is 0.32 + 15i across c and −0.23 + 15i along c."]}, "run_times": {"this_property": ["r²SCAN single point with independent-particle optics (3 atoms, 972 k-points, 486-point k-mesh for the optics, 54 bands, k·p interpolation between the k-points): 23 s on 4 vCPUs (AMD EPYC)."]}}